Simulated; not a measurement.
{"formula": "Ag2BeSiSe4", "space_group": "I-4", "property": "band gap under pressure", "method": {"name": "r²SCAN, from cells of slightly less and more volume with the shape and atoms relaxed, at 0 K", "program": "dft", "known_error": "In our tests of r²SCAN on nine mostly stiff crystals without moments, the gap's dE/d ln V was on average 1.0 eV from the measured one and its dE/dP 7 meV per GPa, though a soft crystal's error per GPa can be many times that."}, "notes": ["The remaining notes are on the crystal's structure and ground state.", "r²SCAN puts Cu's and Ag's filled d levels too high, so such a compound's gap is typically 0.6 to 1.1 eV too narrow, and can close."], "values": {"gap_slope_with_pressure_meV_per_GPa": 52.6, "gap_slope_with_log_volume_eV": -3.25, "least_direct_gap_slope_with_log_volume_eV": -3.25, "hydrostatic_bulk_modulus_GPa": 61.8}, "structure": {"cell": {"a": 5.907, "c": 10.243}, "sites": [["Ag", "2a", 0, 0, 0], ["Ag", "2c", 0, 0.5, 0.25], ["Be", "2b", 0, 0, 0.5], ["Si", "2d", 0, 0.5, 0.75], ["Se", "8g", 0.1946, 0.2484, 0.6219]], "relaxed_in": "r²SCAN", "starting_structure": "a calculated one from the Alexandria database"}, "ground_state": {"method": "r²SCAN", "program": "dft", "energy_above_hull_meV_per_atom": 17, "band_gap_eV": 1.89, "magnetic_order": "none"}, "notes_on_the_results": {"notes": ["With 2% less and more volume (steps of 0.02 in ln V), and the shape and atoms relaxed, the pressure changes by +1.29 and −1.18 GPa, which is a bulk modulus of 61.8 GPa. Each 1% of volume changes a by 0.25% and c by 0.50%.", "The r²SCAN gap changes by +65 meV when squeezed and by −65 meV when stretched, so dE/d ln V is −3.25 eV and dE/dP is 52.6 meV per GPa.", "The gap stays direct, so the least direct gap has nearly the same slope."]}, "run_times": {"this_property": ["r²SCAN relaxation in a fixed cell, 7 runs (8 atoms, 245 k-points): from 7 s (1 step) to 12 s (3 steps) on 16 vCPUs (AMD EPYC), summing to 62 s.", "r²SCAN single point with band energies, 3 runs (8 atoms, 4×4×4 k-mesh, bands at 44 k-points): 33 to 34 s each on 4 vCPUs (Intel Xeon), summing to 1.7 min.", "Together these used 23 vCPU-minutes."]}}